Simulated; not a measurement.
{"formula": "Cs3NaTc2O8", "space_group": "C2/m", "property": "orbital make-up of the electronic states", "method": {"name": "r²SCAN, with Löwdin's projections of the states", "program": "our DFT code", "known_error": "In our tests on 61 crystals, our DFT code and VASP agreed within 0.05 eV on a centre and 1 point on a share nine times in ten, but another choice of orbitals often changes a share by 10 to 60% of itself, and typically moves a centre by 0.1 eV, or by 0.3 for an early metal's d and 0.7 for a metal's p."}, "notes": ["Our DFT code projects the states on free atoms' orbitals, made orthogonal by Löwdin's method, and our own script averages over energy, so counts and shares are approximate.", "A shell's centre is the mean energy of the middle 80% of its filled states, over all its element's atoms, and its marks are the means around their 10% and 90% points. Its count includes its share of the bonds, so a formally empty shell has one too.", "What a shell has below the lowest energy that is counted, as in the 2s bands of N, O and F, is left out, so its count can be short.", "Energies are from the valence-band top, and states are counted down to −12 eV, or −17 for Cs 5p. A shell may have gaps between its marks, so its centre is a mean and needn't be a level. Weight in a distant band can pull a mark far out, and the centre too.", "The shares of the highest filled and the lowest empty state are means over any states that are degenerate with them. Those within 0.3 eV can differ, since a flatter band nearby can outweigh that state.", "The rest of the states lies in shells that aren't named, such as most elements' outer s, or in no orbital, as between the atoms. Most metals' empty p shells aren't projected on, so their neighbours' counts and shares take in part of that weight.", "The empty d shell of Cs isn't projected on, so the other atoms' shares take in part of that weight.", "These states are calculated without spin–orbit coupling, which would split Cs 5p.", "The remaining notes are on the crystal's structure and ground state.", "r²SCAN can choose the wrong magnetic order, or give one to a crystal that really has none."], "caution": "The crystal's structure or ground state is in some doubt; see the notes after the results.", "values": {"filled_shells": {"Cs 5p": {"electrons_per_atom": 5.9, "centre_eV": -9.04, "lower_mark_eV": -9.3, "upper_mark_eV": -7.9}, "Tc 4d": {"electrons_per_atom": 4.5, "centre_eV": -6.5, "lower_mark_eV": -7.3, "upper_mark_eV": -2.6}, "O 2p": {"electrons_per_atom": 4.9, "centre_eV": -4.7, "lower_mark_eV": -6.9, "upper_mark_eV": -3.4}}, "shares_within_0.3_eV_of_the_valence_band_top_percent": {"O 2p": 48, "Tc 4d": 47, "the rest": 5}, "shares_within_0.3_eV_of_the_conduction_band_bottom_percent": {"Tc 4d": 50, "O 2p": 45, "the rest": 5}, "shares_of_the_highest_filled_state_percent": {"O 2p": 49, "Tc 4d": 47, "the rest": 3}, "shares_of_the_lowest_empty_state_percent": {"Tc 4d": 50, "O 2p": 44, "the rest": 6}}, "structure": {"cell": {"a": 10.917, "b": 6.284, "c": 8.249, "beta": 91.29}, "sites": [["Cs", "2a", 0, 0, 0], ["Cs", "4i", 0.3369, 0, 0.6675], ["Na", "2c", 0, 0, 0.5], ["Tc", "4i", 0.332, 0, 0.2334], ["O", "4i", 0.1833, 0, 0.3162], ["O", "4i", 0.3434, 0, 0.0227], ["O", "8j", 0.0961, 0.2646, 0.6912]], "relaxed_in": "r²SCAN", "starting_structure": "a calculated one from the Alexandria database"}, "ground_state": {"method": "r²SCAN", "program": "our DFT code", "energy_above_hull_meV_per_atom": 14, "magnetic_order": "antiferromagnetic"}, "notes_on_the_results": {"notes": ["The highest energy at which Cs 5p holds most of the states is −8.67 eV, and the next band begins 1.45 eV above that.", "The remaining notes are on the crystal's structure and ground state.", "The crystal's relaxation began in space group P-3m1 with 14 atoms in the primitive cell, and didn't keep that symmetry.", "Without a U, the gap in r²SCAN of a compound with moments on an open d shell can be several times too narrow."]}, "run_times": {"this_property": ["Our DFT code, r²SCAN single point with density of states (14 atoms, 144 k-points, 700-point k-mesh for the density of states, spin-polarised): 3.1 min on 16 vCPUs (Intel Xeon)."]}}